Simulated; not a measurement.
{"formula": "Ba3P3O10Cl", "space_group": "Pca2_1", "property": "relaxed structure and ground state", "method": {"name": "RPBE", "program": "dft", "in_general": "The crystal is relaxed with density functional theory in a plane-wave PAW code, using RPBE, a GGA functional, with spin. DFT starts from a learned potential's guess (PET-MAD or PET-OMat) where that lies near the starting structure, and from the starting structure too where the guess goes far. A few collinear magnetic orders are tried wherever a moment survives, and the relaxation keeps the starting symmetry unless such an order lowers it. All this is at 0 K, for perfectly ordered crystals, without zero-point energy, spin–orbit coupling, a Hubbard U or long-range dispersion forces."}, "structure": {"cell": {"a": 14.76, "b": 5.766, "c": 14.655}, "sites": [["Ba", "4a", 0.059, -0.0026, 0], ["Ba", "4a", 0.1856, 0.4908, 0.4247], ["Ba", "4a", 0.2, 1.0078, 0.7124], ["P", "4a", 0.0322, 0.5078, 0.6557], ["P", "4a", 0.0792, 0.512, 0.8593], ["P", "4a", 0.1751, 0.4856, 0.1342], ["O", "4a", 0.0057, 0.5269, 0.933], ["O", "4a", 0.0201, 0.5381, 0.7642], ["O", "4a", 0.0483, 0.2545, 0.6319], ["O", "4a", 0.0665, 0.4012, 0.1235], ["O", "4a", 0.0981, 0.6852, 0.6173], ["O", "4a", 0.1296, 0.2777, 0.8575], ["O", "4a", 0.145, 0.721, 0.8629], ["O", "4a", 0.1806, 0.7365, 0.0989], ["O", "4a", 0.2035, 0.456, 0.2338], ["O", "4a", 0.2199, 0.3032, 0.0712], ["Cl", "4a", 0.1305, 0.9879, 0.3762]], "relaxed_in": "RPBE", "starting_structure": "a measured one from the Crystallography Open Database", "before_relaxation": {"space_group": "Pca2_1", "cell": {"a": 14.277, "b": 5.597, "c": 14.159}, "sites": [["Ba", "4a", 0.0577, 0.0127, 0], ["Ba", "4a", 0.1829, 0.4991, 0.4269], ["Ba", "4a", 0.2027, 0.9973, 0.7132], ["P", "4a", 0.0349, 0.5034, 0.6515], ["P", "4a", 0.0852, 0.5137, 0.8594], ["P", "4a", 0.1774, 0.4913, 0.1316], ["O", "4a", 0.0082, 0.5182, 0.9326], ["O", "4a", 0.0298, 0.5447, 0.7604], ["O", "4a", 0.0508, 0.2467, 0.6299], ["O", "4a", 0.0676, 0.4099, 0.1254], ["O", "4a", 0.098, 0.6797, 0.605], ["O", "4a", 0.1385, 0.2804, 0.8571], ["O", "4a", 0.1481, 0.7301, 0.8671], ["O", "4a", 0.1841, 0.7352, 0.0879], ["O", "4a", 0.208, 0.4827, 0.2329], ["O", "4a", 0.2205, 0.2921, 0.0728], ["Cl", "4a", 0.1205, 0.9963, 0.3612]]}}, "values": {"volume_Å3_per_atom": 18.34, "density_g_per_cm3": 3.73, "formation_energy_eV_per_atom": -2.558, "band_gap_eV": 5.28, "least_direct_gap_eV": 5.28, "magnetic_order": "none"}, "measured": ["Measured at an unlisted temperature: a = 14.277 Å, b = 5.597 Å and c = 14.159 Å (Yu et al., Journal of the American Chemical Society, 2013; COD 4120694). The relaxed volume is 10.2% larger. In the measured cell, the relaxed fractional coordinates put every atom within 0.24 Å of its measured place."], "notes_on_the_results": {"notes": ["Relaxed Ba₃P₃O₁₀Cl: space group Pca2_1, 68 atoms in the primitive cell, 18.34 Å³ per atom, 3.73 g/cm³", "Neighbours: Ba1 has 9 O at 2.75 to 3.42 Å and 1 Cl at 3.33 Å [1 more O at 3.89 Å]. Ba2 has 7 O at 2.78 to 3.52 Å and 2 Cl at 3.06 and 3.09 Å [2 more O at 3.84 to 3.90 Å]. Ba3 has 8 O (7 at 2.77 to 2.97 and 1 at 3.50 Å) and 1 Cl at 3.47 Å [1 more O at 3.87 Å]. P1, P2 and P3 have 4 O at 1.52 to 1.68 Å. O1, O6, O7 and O10 have 1 P at 1.53 to 1.55 Å and 3 Ba at 2.78 to 3.30 Å. O2 has 2 P at 1.61 and 1.65 Å (140° apart). O3 has 1 P at 1.52 Å and 2 Ba at 2.89 and 2.90 Å. O4 has 2 P at 1.62 and 1.68 Å (137° apart) and 1 Ba at 2.95 Å. O5 has 1 P at 1.52 Å and 3 Ba (1 at 2.77, 1 at 3.30 and 1 at 3.42 Å). O8 and O9 have 1 P at 1.53 to 1.54 Å and 3 Ba (2 at 2.75 to 2.97 and 1 at 3.50 to 3.52 Å). Cl has 4 Ba at 3.06 to 3.47 Å. The shortest Ba–P distance is 3.49 Å.", "Formation energy: −2.558 eV per atom, from bcc Ba (space group Im-3m), black P (space group Cmce; measured enthalpies usually start from red P or else from white P, which lies higher), O₂ molecules and Cl₂ molecules.", "Magnetism: no moments survive from a start with parallel spins.", "Band gap (RPBE): 5.28 eV, direct, at Γ."]}, "run_times": {"this_calculation": ["The learned potential PET-MAD, first guess at the structure, which DFT may not use (68 atoms): 23 s on 4 vCPUs (Intel Xeon).", "RPBE single point, 2 runs (68 atoms): 68 s (8 k-points, spin-polarised) and 85 s (32 k-points) on 16 vCPUs.", "RPBE relaxation (68 atoms, 8 k-points, 10 steps): 38 s on 16 vCPUs (AMD EPYC).", "RPBE single point with band energies, 2 runs (68 atoms, 8 k-points): 38 s (bands at 24 k-points) and 54 s (bands at 4 k-points) on 16 vCPUs.", "Together these used 77 vCPU-minutes."]}}